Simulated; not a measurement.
{"formula": "CaZn2", "space_group": "P6_3/mmc", "property": "dilute substitutional solute", "of": {"solute": "Si"}, "method": {"name": "r²SCAN supercell, relaxed in a fixed cell and corrected for its strain", "program": "dft", "known_error": "In pure non-magnetic metals, plain r²SCAN missed 22 measured heats of solution by 0.13 eV on average and up to 0.5, 32 changes of volume by 0.6 Å³ and up to 3.8, with transition metals' the worst, and 18 bindings with a vacancy by 0.07 eV and up to 0.2, and all three heats at saturation were 0.3 to 0.7 eV too high; no compound was checked."}, "notes": ["One atom of Si took the place of one of Zn or Ca in a supercell of 48 atoms that repeats every 10.4 Å, and the atoms were relaxed in the fixed cell. Each of three unlike sites was calculated.", "An element's sites are numbered in the order in which the structure lists them.", "The remaining notes are on the crystal's structure and ground state.", "A real form can lie above another if it is made at high pressure or temperature. DFT can also misrank two forms, as r²SCAN puts rutile above anatase, and hcp Co above bcc."], "caution": "The crystal's structure or ground state is in some doubt; see the notes after the results.", "structure": {"cell": {"a": 5.534, "c": 8.808}, "sites": [["Ca", "4f", "1/3", "2/3", 0.0577], ["Zn", "2a", 0, 0, 0], ["Zn", "6h", 0.8351, 0.6702, 0.25]], "relaxed_in": "r²SCAN", "starting_structure": "a calculated one from the Materials Project"}, "values": {"replaces": "Zn", "site": ["Zn", "2a", 0, 0, 0], "heat_of_solution_from_its_element_eV": -0.6, "chemical_potential_of_the_replaced_atom_for_that_heat_from_its_element_eV": -0.34, "heat_of_solution_at_saturation_eV": 0.45, "change_of_volume_Å3_per_solute_atom": -3.5}, "ground_state": {"method": "r²SCAN", "program": "dft", "energy_above_hull_meV_per_atom": 21, "magnetic_order": "none"}, "notes_on_the_results": {"notes": ["Its heat of solution on Zn1 is −0.60 eV, counted from Si (space group Fd-3m), so dissolving it gives off heat. That is for the growth of the host that favours the solute most, with a chemical potential, counted from the element at 0 K, of −0.34 eV for Zn, in equilibrium with solid Ca₂Zn₃ from Alexandria. The heat would be −0.48 eV on Zn2 and 0.79 eV on Ca, in the growth that favours each. So those differences needn't be site preferences. The Si prefers the site of Zn1 to that of Ca by 1.61 eV where the host is grown poorest in Zn, and the site of Zn1 to that of Ca by 1.27 eV where it is poorest in Ca. At saturation the heat on Zn1 is 0.45 eV, with chemical potentials, counted from the elements at 0 K, of −0.93 eV for Si and −0.23 eV for Zn, in equilibrium with solid CaZnSi from the Materials Project. The higher the heat at saturation, the less dissolves.", "With the Si on Zn1, relaxing moves the nearest atoms: 6 Zn by 0.03 Å outwards; 6 Ca by 0.02 Å inwards. The Si stays on the site, and as nearest neighbours has 6 Zn at 2.75 Å and 6 Ca at 3.21 Å. By the cell's stress and the host's bulk modulus, each atom of Si would shrink the crystal by 3.5 Å³, or 18% of a mean atom's volume. This state has no moments, and no run started with one on the solute.", "On Zn2 the Si would change the volume by −2.9 Å³, and has 6 Zn at 2.72 to 2.81 Å and 6 Ca at 3.14 to 3.21 Å. On Ca it would change the volume by +22.0 Å³, ends 1.81 Å off the site, and has 3 Zn at 2.36 Å.", "No site between the atoms was calculated. Each cell was relaxed again after the Si had been pushed 0.3 Å off its place, so that no symmetry could hold it. That gained no more than 0.02 eV. A lower form may still have been missed. Zero-point motion and the entropy of vibrations are left out.", "The remaining notes are on the crystal's structure and ground state.", "The crystal lies 21 meV per atom above another structure of this formula, one from the Materials Project in space group Imma."]}, "run_times": {"this_property": ["Choice of a supercell: 3 s on 16 vCPUs (AMD EPYC).", "r²SCAN single point, 3 runs (12 atoms, 756 k-points): 38 to 68 s each on 4 vCPUs, summing to 2.9 min.", "r²SCAN single point, 3 runs (48 atoms, 189 k-points): 78 to 87 s each on 16 vCPUs, summing to 4.2 min.", "r²SCAN relaxation in a fixed cell, 9 runs (48 atoms, 16 k-points): from 14 s (3 steps) to 83 s (5 steps) on 16 vCPUs, summing to 7.8 min.", "Together these used 3.4 vCPU-hours.", "Its runs, timed or not, include those on the perfect crystal, but not any shared ones behind its elements' energies and its competing phases."]}}